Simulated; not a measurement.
{"formula": "Ti3NbMn", "space_group": "C2/m", "property": "orbital make-up of the electronic states", "method": {"name": "r²SCAN, with Löwdin's projections of the states", "program": "our DFT code", "known_error": "In our tests on 61 crystals, our DFT code and VASP agreed within 0.05 eV on a centre and 1 point on a share nine times in ten, but another choice of orbitals often changes a share by 10 to 60% of itself, and typically moves a centre by 0.1 eV, or by 0.3 for an early metal's d and 0.7 for a metal's p."}, "notes": ["Our DFT code projects the states on free atoms' orbitals, made orthogonal by Löwdin's method, and our own script averages over energy, so counts and shares are approximate.", "A shell's centre is the mean energy of the middle 80% of its filled states, over all its element's atoms, and its marks are the means around their 10% and 90% points. Its count includes its share of the bonds, so a formally empty shell has one too.", "Energies are from the Fermi level, and states are counted down to −12 eV, or −17 for Ti 3d and Nb 4d. A shell may have gaps between its marks, so its centre is a mean and needn't be a level. Weight in a distant band can pull a mark far out, and the centre too.", "Densities of states are of both spins, and are converged to about 5%, except beside narrow peaks and in dips. Those at the Fermi level are averaged over about 0.1 eV, so beside a steep edge they take in its tail.", "The rest of the states lies in shells that aren't named, such as most elements' outer s, or in no orbital, as between the atoms. Most metals' empty p shells aren't projected on, so their neighbours' counts and shares take in part of that weight."], "values": {"filled_shells": {"Ti 3d": {"electrons_per_atom": 2.9, "centre_eV": -1.59, "lower_mark_eV": -3.0, "upper_mark_eV": -0.4}, "Nb 4d": {"electrons_per_atom": 4.5, "centre_eV": -1.72, "lower_mark_eV": -3.2, "upper_mark_eV": -0.4}, "Mn 3d": {"electrons_per_atom": 6.0, "centre_eV": -1.52, "lower_mark_eV": -2.8, "upper_mark_eV": -0.7}}, "states_at_the_fermi_level_per_eV_per_atom": 1.0, "mean_states_per_eV_per_atom_in_ranges_from_the_fermi_level": {"−1.5 to 0 eV": 1.44, "−0.3 to 0 eV": 0.87, "0 to 0.3 eV": 1.05, "0 to 1.5 eV": 1.02}, "shares_at_the_fermi_level_percent": {"Ti 3d": 58, "Nb 4d": 20, "Mn 3d": 8, "the rest": 14}, "states_at_the_fermi_level_per_eV_per_atom_of_its_element": {"Ti 3d": 0.96, "Nb 4d": 1.01, "Mn 3d": 0.41}}, "structure": {"cell": {"a": 15.655, "b": 3.02, "c": 6.842, "beta": 102.89}, "sites": [["Ti", "4i", 0.003, 0, 0.207], ["Ti", "4i", 0.1853, 0, 0.8823], ["Ti", "4i", 0.1983, 0, 0.3199], ["Nb", "4i", 0.4032, 0, 0.4548], ["Mn", "4i", 0.3989, 0, 0.9408]], "relaxed_in": "r²SCAN", "starting_structure": "a calculated one from the Alexandria database"}, "ground_state": {"method": "r²SCAN", "program": "our DFT code", "energy_above_hull_meV_per_atom": 42, "magnetic_order": "none"}, "notes_on_the_results": {"notes": ["Within 1.5 eV of the Fermi level the density of states, per eV and atom and averaged over about 0.1 eV, is highest (1.97) at −1.30 eV. It stays above half of that from −2.98 to −0.43 eV, which reaches beyond those 1.5 eV. Within 1.5 eV of the Fermi level it is lowest (0.82) at +0.90 eV."]}, "run_times": {"this_property": ["Our DFT code, r²SCAN single point with density of states (10 atoms, 864 k-points, 4,840-point k-mesh for the density of states): 98 s on 16 vCPUs (AMD EPYC)."]}}